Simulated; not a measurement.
{"formula": "Ni2RhSi2", "space_group": "C2/m", "property": "relaxed structure and formation energy", "method": {"name": "r²SCAN", "program": "dft", "known_error": "On alloys and other crystals with few anions or none in our tests, it missed measured formation enthalpies by 0.05 eV per atom and volumes by 1.5% on average. Its competing phases and elements may have used any of our builds. Put on one zero, their energies agreed within 0.13 meV per atom in nine of ten, but about one magnetic run in fifty ended in another state."}, "notes": ["A learned potential took the relaxation's first steps, and DFT finished it. No distortion of lower symmetry was looked for, except any that an order of spins or orbitals brings, so the crystal may be unstable against one.", "The hull is built from a list of measured and predicted phases of these elements, in the same method. Most of those were relaxed by a learned potential and then loosely by DFT, which in a few left the potential's cell as it was.", "In our tests the cohesive energies of 22 transition metals missed by 0.4 eV per atom on average, and a compound carries its elements' errors in proportion.", "The states at the Fermi level are averaged over about 0.1 eV.", "A label such as Ni1 counts that element's sites, in the structure's order.", "The formation energy is relative to ferromagnetic fcc Ni, fcc Rh and diamond Si.", "Our list of phases has no other structure of this formula, so none was compared."], "values": {"formation_energy_eV_per_atom": -0.56, "energy_above_hull_meV_per_atom": 96, "cohesive_energy_eV_per_atom": 5.38, "band_gap_eV": 0.0, "states_at_fermi_level_per_eV_per_atom": 0.39, "unenhanced_sommerfeld_coefficient_mJ_per_K2_per_mol_of_atoms": 0.93, "density_g_per_cm3": 7.66, "volume_Å3_per_atom": 11.98, "magnetic_order": "none", "dimensions_of_bonding": 3, "is_polar": false, "nearest_neighbours_Å": {"Ni–Si": 2.2, "Rh–Si": 2.36}, "neighbours": {"Ni1": "6 Si (2 at 2.36, 2 at 2.38 and 2 at 2.45 Å), 3 Ni (2 at 2.63 and 1 at 2.65 Å) and 2 Rh at 2.86 Å", "Ni2": "4 Si (1 at 2.20, 2 at 2.25 and 1 at 2.42 Å), 4 Ni (2 at 2.41 and 2 at 2.63 Å) and 2 Rh at 2.70 Å", "Rh": "5 Si at 2.36 to 2.53 Å, 4 Ni (2 at 2.70 and 2 at 2.86 Å) and 4 Rh (2 at 2.98 and 2 at 3.06 Å)", "Si1": "5 Ni (1 at 2.20, 2 at 2.36 and 2 at 2.45 Å) and 3 Rh (1 at 2.36 and 2 at 2.53 Å)", "Si2": "5 Ni (2 at 2.25, 2 at 2.38 and 1 at 2.42 Å), 2 Rh at 2.39 and 2.48 Å and 1 Si at 2.50 Å"}, "lowest_mixture_of_other_formulas": [{"formula": "Ni2Si", "space_group": "Pnma", "share_of_atoms": 0.6, "formation_energy_eV_per_atom": -0.529, "structure_is_from": "the Materials Project"}, {"formula": "RhSi", "space_group": "Pnma", "share_of_atoms": 0.4, "formation_energy_eV_per_atom": -0.846, "structure_is_from": "the Materials Project"}], "energy_above_that_mixture_meV_per_atom": 96}, "structure": {"cell": {"a": 12.027, "b": 2.977, "c": 8.176, "beta": 125.04}, "sites": [["Ni", "4i", 0.0341, 0, 0.1857], ["Ni", "4i", 0.2465, 0, 0.6129], ["Rh", "4i", 0.336, 0, 0.1993], ["Si", "4i", 0.3696, 0, 0.9415], ["Si", "4i", 0.4235, 0, 0.5576]], "relaxed_in": "r²SCAN", "before_relaxation": {"source": "a calculated one from the Alexandria database", "space_group": "C2/m", "cell": {"a": 12.153, "b": 3.001, "c": 8.261, "beta": 124.96}, "sites": [["Ni", "4i", 0.0341, 0, 0.1852], ["Ni", "4i", 0.2462, 0, 0.613], ["Rh", "4i", 0.3366, 0, 0.1996], ["Si", "4i", 0.3689, 0, 0.9413], ["Si", "4i", 0.4238, 0, 0.5579]]}}, "notes_on_the_results": {"notes": ["No lower state came from starting with parallel or opposed spins."]}, "run_times": {"relaxation_and_ground_state": ["The learned potential PET-OMat, first guess at the structure, which DFT may not use (10 atoms): 13 s on 4 vCPUs (AMD EPYC).", "r²SCAN single point, 4 runs (10 atoms): from 10 s (81 k-points, spin-polarised) to 12 s (288 k-points, light settings) on 4 vCPUs (AMD EPYC), summing to 42 s.", "r²SCAN single point, 9 runs: from 8 s (10 atoms, 288 k-points, spin-polarised, light settings) to 21 s (20 atoms, 144 k-points, spin-polarised, light settings) on 16 vCPUs (AMD EPYC), summing to 2.0 min.", "r²SCAN relaxation (10 atoms, 324 k-points, 6 steps): 13 s on 16 vCPUs (AMD EPYC).", "r²SCAN single point with band energies (10 atoms, 400 k-points, bands at 477 k-points): 13 s on 16 vCPUs (AMD EPYC).", "Together these used 42 vCPU-minutes."]}}